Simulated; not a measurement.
{"fragment": "CH3C(O)2CHC(CH2)O", "formula": "C5H6O3", "face": "Ru(10-11)", "about": "Part of a network of reactions for the thermal atomic layer deposition of Ru on itself. The slab was cut from the crystal at rev-vdW-DF2's lattice (a = 2.711, c = 4.276 Å), and is 6.5 Å thick, with its lowest 50% of atoms held. In rev-vdW-DF2 its surface energy is 10% above that of the lowest face that was tried, (0001). In rev-vdW-DF2's tests of this slab with Cl, CO and an adatom, a finer k-mesh than the energies' moved an energy of adsorption by up to 0.02 eV (1.0%), a wider cell (where the site was the same) by 0.008 eV (0.4%), and more held layers by 0.09 eV (4.8%), where the percentages are of those energies' mean size.", "method": "Plane-wave PAW DFT. rev-vdW-DF2 made the structures and vibrations, from starts that learned potentials proposed, and r²SCAN+rVV10, optB88-vdW and RPBE are single points on those structures. optB88-vdW is close kin to rev-vdW-DF2, so their agreement shows little, and RPBE has no dispersion, so it binds large fragments too weakly. A star marks what is adsorbed. Each fragment is alone in its cell on a clean face, where a film that grows is crowded and rough. Energies are electronic, with no zero-point energy unless they say so. The slab is Ru56, with its lowest 28 atoms held, in a cell of 0.93 nm² by 25 Å, with a dipole correction. Its k-mesh is 2×2 shifted for structures and 3×3 for energies, which are extrapolated from a Gaussian smearing of 0.2 eV. Each energy had a search for lower electronic states. rev-vdW-DF2's also tested for a magnet, and the other methods have spin only where it found one. Free molecules and solids were relaxed in rev-vdW-DF2 too, in cells and meshes of their own, and each method has one cutoff for them and the slab. Atoms count as bonded within 1.22 times the sum of their covalent radii plus 0.1 Å, and hollows of different stacking aren't told apart. Wavenumbers are with the slab held still, so by the reduced mass the stretch of a bond to one of its atoms is too low, by up to about half where that atom is much the lighter.", "search": "The learned potential PET-MAD relaxed 112 starts, which were made by docking it at random sites. It then tried 96 changes to the lowest. Another learned potential relaxed 144 more starts. DFT relaxed 5 of the proposed structures.", "known_errors": ["Against 9 binding energies of H, O and small molecules on Ru, Rh and Ir, derived from measurements, the mean absolute error was 0.33 eV (29% of the mean size) in rev-vdW-DF2, 0.49 (43%) in r²SCAN+rVV10, 0.33 (29%) in optB88-vdW and 0.29 (25%) in RPBE. In rev-vdW-DF2, all of them were too strong. RPBE's error is mostly that of NH₃ and two alkanes, which it binds too weakly or not at all. In rev-vdW-DF2, 7 differences between them of over 0.2 eV (0.61 on average) were 25% off, and 100% had the right sign. So rev-vdW-DF2 missed our pass mark (0.2 eV and 25%, with differences under 50% off and 85% right in sign). Trends between faces are barely tested. No measured case had a halogen, a precursor or a large ligand, or was on Mo or a compound.", "A random 75 early fragments were searched again, about three times as hard and from another seed. In rev-vdW-DF2 that found a state over 0.1 eV lower (3% of a mean formation energy) in 6 of them, by at most 0.8 eV. The larger ones among them had had about 50 to 65 starts on PET-MAD, where later ones have 112."], "first_starts_that_became_something_else_on_PET-MAD": {"CH3C(O)CHC(CH2)O* + O*": 25, "cyclo[C(O)CH(C(CH3)(O)2)CH2]*": 3, "CH3C(O)2CHCH2CO*": 2, "CH3C(O)2CC(CH2)O* + H*": 2, "others": 3}, "formation_energy_eV": {"reaction": "5 CH4(g) + 3 H2O(g) → CH3C(O)2CHC(CH2)O* + 10 H2(g)", "rev-vdW-DF2": 3.44, "r²SCAN+rVV10": 3.78, "optB88-vdW": 3.3, "RPBE": 6.41, "range": "3.11 eV, 73% of their mean size (0.48 eV without RPBE)", "signs": "agree"}, "in_rev-vdW-DF2": {"bonded": "C to 1 Ru (×2); O to 1 Ru; O to 2 Ru (×2)", "bonds_to_the_slab_Å": {"C1–Ru(s)": [2.17], "O5–Ru(s)": [2.02], "C6–Ru(s)": [2.16], "O13–Ru(s)": [2.06, 2.17], "O14–Ru(s)": [2.04, 2.17]}, "own_bonds_Å": {"C1–C4": 1.46, "C4–O5": 1.32, "C4–C6": 1.46, "C6–C8": 1.53, "C8–C9": 1.52, "C8–O13": 1.45, "C8–O14": 1.43}, "bader_charge_e": -1.56, "bader_charges_e": {"C1": -0.17, "C4": 0.6, "O5": -1.04, "C6": -0.15, "C8": 0.87, "C9": 0.03, "O13": -0.94, "O14": -0.95}, "work_function_eV": {"clean": 5.2, "with_it": 4.67}, "d_band_centre_of_the_bonded_atoms_when_clean_eV": -1.38, "largest_move_of_a_slab_atom_Å": 0.22, "wavenumbers_cm-1": "117 134 150 186 217 233 262 320 349 354 394 415 488 508 536 583 633 654 670 746 789 861 902 912 936 1001 1041 1079 1158 1168 1302 1345 1350 1399 1424 1427 2955 2982 2995 3034 3037 3065", "poses_and_their_eV_above_it_on_the_structures_mesh": [["C to 1 Ru (×2); O to 1 Ru; O to 2 Ru (×2)", 0.0], ["C to 1 Ru (×3); O to 2 Ru; O to 1 Ru (×2)", 0.03], ["C to 1 Ru (×2); O to 1 Ru (×2); O to 2 Ru", 0.05], ["C to 1 Ru (×3); O to 2 Ru (×2); O to 1 Ru", 0.17], ["C to 1 Ru (×3); O to 2 Ru (×3)", 0.18]], "structure_Å": "C1 0.00 0.00 2.17; H2 -0.60 -0.81 2.59; H3 1.00 0.10 2.62; C4 -0.69 1.27 2.02; O5 0.02 2.38 2.02; C6 -2.14 1.31 1.86; H7 -2.61 0.40 2.26; C8 -3.04 2.50 2.19; C9 -3.14 2.78 3.68; H10 -3.86 3.59 3.85; H11 -2.15 3.08 4.06; H12 -3.47 1.88 4.21; O13 -4.36 2.19 1.68; O14 -2.74 3.74 1.53; Ru(s) 0.44 -0.35 0.08; Ru(s) 0.48 2.45 0.06; Ru(s) -1.85 1.04 -0.26; Ru(s) -4.47 3.80 0.22; Ru(s) -4.51 0.96 0.04; Ru(s) -1.82 3.76 -0.30"}, "run_times": ["a search for a fragment's poses with the learned potential PET-MAD (70 atoms): 568 s on 16 vCPUs (AMD EPYC).", "relaxations with a learned potential, and not DFT (70 atoms): 22 s on one shared H100.", "rev-vdW-DF2 relaxation of a slab, 6 runs (56 to 70 atoms): 27 to 89 s each on 16 vCPUs (AMD EPYC).", "rev-vdW-DF2 single point on a slab, with a search for lower electronic states, 4 runs (56 to 70 atoms): 19 to 738 s each on 16 vCPUs (AMD EPYC, Intel Xeon).", "r²SCAN+rVV10 single point on a slab, with a search for lower electronic states, 2 runs (56 to 70 atoms): 107 to 429 s each on 16 vCPUs (AMD EPYC, Intel Xeon).", "optB88-vdW single point on a slab, with a search for lower electronic states, 2 runs (56 to 70 atoms): 41 to 68 s each on 16 vCPUs (AMD EPYC, Intel Xeon).", "RPBE single point on a slab, with a search for lower electronic states, 2 runs (56 to 70 atoms): 29 to 50 s each on 16 vCPUs (AMD EPYC).", "rev-vdW-DF2 force constants of an adsorbate by finite differences in the DFT code, 3 runs (70 atoms): 357 to 577 s each on 16 vCPUs (AMD EPYC, Intel Xeon)."]}